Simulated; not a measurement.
{"film": "amorphous InGaZnO₄ of low density (5.53 g/cm³)", "defect": "an oxygen vacancy", "method": "Plane-wave PAW DFT in VASP 6.6.1, with the potentials In_d, Ga_d_GW, Zn, O and H, at 450 eV, in a periodic amorphous cell of about 72 metal atoms, made self-consistent at the one k-point (¼, ¼, ¼). Each run begins with a rough one in PBEsol, which in a charged cell gives a BRMIX warning, as it starts from neutral atoms. Every run is a single point at a structure that r²SCAN relaxed in our DFT code, in a cell that a learned potential had quenched. A defect's structure is a minimum from a search about one site. It needn't be the lowest there, nor its charge the stable one. The cell has one defect for about 100 O, and a uniform background cancels any charge. Its O are matched to the perfect film's by the least movement, which also names any vacant site, and a distance from the defect is from the nearest of that site and its H. r²SCAN and LAK are meta-GGAs, and HSE06 is a screened hybrid. A shift is a core electron's binding energy, as XPS sees it, less its element's mean in the perfect cell. An initial-state shift has no hole, and is that of the depth of r²SCAN's 1s level, for the metals too. A shift with the hole comes from the cost in total energy of taking an electron from one atom's O 1s, In 3d, Ga 2p or Zn 2p shell and out of the cell, while the valence electrons relax, without spin, and the atoms and the other core electrons are held. That cost less the 1s level's depth is set against its mean over eight O, or two atoms of that metal, drawn at random from the perfect cell, and the difference is added to the initial-state shift. A defect's cell is aligned with the perfect one on the levels of the half of the atoms that lie furthest from the defect. The atoms described are any hydroxyl's O, the nearest metal to any H on metal and, where electrons are trapped, the nearby metal or pair of metals whose spheres gain most s electrons in r²SCAN. Beside an H, those must also match the metals that hold the electrons in our DFT code. If that leaves no O or no metal, the most changed one is added, which is that within 4 Å whose 1s level the defect moves most, up or down. In, Ga and Zn count as bonded to O within 2.65, 2.35 and 2.5 Å, and to H within 2.45, 2.2 and 2.25, and H to O within 1.3.", "film's_making": "The film is modelled by 8 cubic, periodic and stoichiometric cells of 168 atoms, with no surface and no hydrogen of their own. A learned potential cooled each from a melt, at 10 K/ps from 1,900 to 700 K, in a swollen box that it then released, which left it less dense, with wider voids. r²SCAN relaxed the cells to zero pressure, though a cube keeps a shear stress of about 1 GPa, and aged them: it put a vacancy (neutral, and +2) or a proton at each O, or a hydride beside each metal atom, relaxed, undid that and relaxed again, and kept any form that was over 0.04 eV lower with no O–O or metal–metal bond. A wider search can still find lower ones. A sputtered or ALD film isn't made so, and its structure may differ.", "known_errors": "An initial-state shift can have the wrong sign beside a defect: in our first 450 or so defects, r²SCAN's hole added 0.4 to 1.0 eV at a hydroxyl, and took 0.3 to 1.0 eV from a metal with trapped electrons, 0.2 ± 0.1 from a hydride's metal and 0.1 ± 0.2 from an O beside a vacancy. Beside a charged defect that was alone, with no free carriers, the shifts would be roughly 0.2 eV higher for each positive charge and lower for each negative one, which can be 100% of them, and that isn't added. The few drawn atoms leave the zero of the shifts with a hole unsure by about 0.04 eV, or 8% of a shift of 0.5 eV. In five defects' cells, a cutoff of 600 eV or four k-points moved r²SCAN's shifts by at most 0.01 eV, or 2% of their mean size. Between gases, such shifts were within about 5% of those of PySCF with all electrons, though each metal had only two or three gases. No larger cell was tried, and no second code has repeated a film.", "lab_check": "Against hydroxyls' measured O 1s shifts in eight crystalline hydroxides and oxyhydroxides, r²SCAN's were 14% (0.16 eV) off on average, mostly too small, which passes our bar of 25%. LAK's and HSE06's were 12% off. In amorphous InGaZnO₄, ZnGa₂O₄ and ZnAl₂O₄, seven separations of O 1s from a metal's line, less the same in that metal's own oxide, were 92% (0.23 eV) off in r²SCAN, which misses that bar, though the sources themselves scatter by 0.1 to 0.3 eV. The shifts of metal–metal bonds in GaSe and InSe had the right sign and were 33% too small, but are too few for a test. No shift at a vacancy or a hydride was checked.", "series": "XPS shifts: oxygen vacancies in amorphous InGaZnO₄ of low density (5.53 g/cm³)", "cell": {"name": "cell 2, site 166", "atoms_with_no_defect": "In24 Ga24 Zn24 O96", "side_Å": 12.94, "film's_density_g/cm³": 5.53}, "charge": "0", "metals_about_the_vacant_site_in_the_perfect_film": "In3Ga", "atoms_within_4_Å_of_the_defect_or_described_below,_by_their_numbers_in_this_cell,_xyz_in_Å": "the vacant site: 0.00 0.00 0.00; In 2: -1.17 -0.72 0.98; Ga 43: -0.78 -0.23 -1.60; O 89: 1.93 1.38 0.12; In 0: 0.20 2.09 1.19; In 13: 2.54 -0.54 -0.18; O 143: -0.63 0.69 2.53; O 104: 1.46 -2.24 0.45; O 126: 0.26 0.99 -2.62; O 121: -0.58 -1.98 -2.16; O 109: -0.27 2.99 -0.64; O 145: -2.49 0.41 -1.98; Zn 65: 1.00 -2.82 -1.33; O 83: 2.26 -1.22 -2.13; O 165: -2.47 -2.26 0.20; O 119: -3.24 0.16 1.00; O 91: -0.67 -2.28 2.45; In 18: 1.56 2.71 -1.58; Ga 38: 0.95 -3.22 2.03; In 20: -3.75 -1.02 -0.89", "atoms": [{"line": "O 1s of atom 165", "is": "the most changed O within 4 Å", "neighbours_(and_how_many_O_each_metal_has)": "In at 2.03 Å (5 O), In at 2.09 Å (6 O), In at 2.16 Å (4 O)", "from_the_defect_Å": 3.35, "in_the_perfect_film": "In at 2.04 Å (5 O), In at 2.10 Å (5 O), In at 2.11 Å (6 O)", "moved_from_there_Å": 0.12, "initial-state_shift_in_r²SCAN_eV": -0.71, "of_which_the_change_from_the_perfect_film_eV": -0.32, "shift_with_the_hole_eV": {"r²SCAN": -1.06, "LAK": -1.06, "HSE06": -1.09}}, {"line": "In 3d of atom 2", "is": "a metal with a share of the trapped electrons", "neighbours": "O at 2.16, 2.16, 2.20 and 2.25 Å; nearest metal Ga at 2.65 Å", "from_the_defect_Å": 1.69, "in_the_perfect_film": "O at 2.08, 2.10, 2.11, 2.14 and 2.14 Å; nearest metal In at 3.13 Å", "moved_from_there_Å": 0.47, "s_electrons_gained_in_r²SCAN": 0.1, "initial-state_shift_in_r²SCAN_eV": 0.04, "of_which_the_change_from_the_perfect_film_eV": 0.29, "shift_with_the_hole_eV": {"r²SCAN": -0.45, "LAK": -0.48, "HSE06": -0.51}}, {"line": "Ga 2p of atom 43", "is": "a metal with a share of the trapped electrons", "neighbours": "O at 1.85, 1.87 and 1.90 Å; nearest metal In at 2.65 Å", "from_the_defect_Å": 1.79, "in_the_perfect_film": "O at 1.82, 1.84, 1.87 and 1.87 Å; nearest metal Ga at 3.10 Å", "moved_from_there_Å": 0.16, "s_electrons_gained_in_r²SCAN": 0.08, "initial-state_shift_in_r²SCAN_eV": -0.05, "of_which_the_change_from_the_perfect_film_eV": 0.2, "shift_with_the_hole_eV": {"r²SCAN": -0.62, "LAK": -0.69, "HSE06": -0.66}}], "other_atoms_within_4_Å": {"columns": "the atom (and its neighbours), its distance from the defect in Å, its initial-state shift in r²SCAN, and the change in that from the perfect film, in eV", "rows": ["O 89 (In3, was In4) 2.38 -0.06 0.10", "In 0 (5 O, was 6 O) 2.41 0.00 0.03", "In 13 (4 O, was 5 O) 2.60 0.22 0.10", "O 143 (In3Zn) 2.69 0.12 0.15", "O 104 (InGaZn) 2.71 -0.20 0.23", "O 126 (In2Ga2) 2.81 0.49 0.12", "O 121 (InGaZn) 2.99 -0.62 -0.09", "O 109 (In2Zn) 3.07 -0.37 -0.10", "O 145 (In2Ga) 3.21 -0.32 -0.09", "Zn 65 (4 O) 3.28 -0.07 -0.02", "O 83 (In2Zn2) 3.33 -0.23 0.12", "O 119 (In3Zn) 3.40 -0.44 -0.10", "O 91 (In2GaZn) 3.41 0.26 -0.07", "In 18 (6 O) 3.50 0.01 0.12", "Ga 38 (5 O) 3.92 0.10 0.03", "In 20 (6 O) 3.98 -0.24 0.01"]}, "initial-state_shifts_in_r²SCAN_of_the_cell's_95_O": {"mean_change_from_the_perfect_film_of_the_11_within_4_Å_eV": 0.0, "greatest_eV": {"here": 0.73, "at_the_same_sites_in_the_perfect_film": 0.8}, "number_over_+0.8_eV": {"here": 0, "at_the_same_sites_in_the_perfect_film": 1}}, "mean_seconds_for_one_hole_on_16_vCPUs,_with_the_last_two_starting_from_r²SCAN's_orbitals": {"the start in PBEsol": 298, "r²SCAN": 498, "LAK": 584, "HSE06": 2849}, "run_times": ["r²SCAN ground state, with core levels and field gradients, in VASP, 2 runs (167 to 168 atoms): 736 to 1,280 s each on 16 vCPUs (AMD EPYC, Intel Xeon).", "single points with a core hole in r²SCAN, then LAK, then HSE06, in VASP, 3 runs (167 atoms): 3,523 to 4,734 s each on 16 vCPUs (AMD EPYC, Intel Xeon).", "LAK ground state, with core levels and field gradients, in VASP (167 atoms): 544 s on 16 vCPUs (Intel Xeon).", "HSE06 ground state, with core levels and field gradients, in VASP (167 atoms): 4,529 s on 16 vCPUs (AMD EPYC)."]}